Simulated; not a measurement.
{"formula": "Sb2S3", "space_group": "C2/m", "property": "self-trapping of a carrier as a small polaron", "of": {"carrier": "hole"}, "method": {"name": "r²SCAN+rVV10 supercell at one k-point, searched from several distortions in PBEsol, with the carrier's self-interaction avoided by taking its energy from an orbital of the distorted, neutral cell and its forces from a run with a twentieth of it", "program": "VASP 6.6.1, with our DFT code for the permittivities", "known_error": "In 34 cases in oxides and halides, of which only three were free holes, it agreed with measurement on whether a carrier traps itself."}, "notes": ["Only a few of the crystal's bonds and sites were distorted, so a trap elsewhere isn't ruled out.", "The values leave out spin–orbit coupling.", "The remaining notes are on the crystal's structure and ground state.", "The gap in r²SCAN+rVV10 is typically 20 to 30% too narrow, by our tests."], "caution": "The crystal's structure or ground state is in some doubt; see the notes after the results.", "structure": {"cell": {"a": 13.762, "b": 3.805, "c": 11.176, "beta": 80.95}, "sites": [["Sb", "4i", 0.1284, 0, 0.4894], ["Sb", "4i", 0.2847, 0, 0.8319], ["S", "4i", 0.1342, 0, 1.0729], ["S", "4i", 0.2925, 0, 0.3682], ["S", "4i", 0.4263, 0, 0.6556]], "relaxed_in": "r²SCAN+rVV10", "starting_structure": "a guess, made by putting other elements into a known structure and scaling its cell"}, "values": {"trapping_energy_eV": 0.0}, "ground_state": {"method": "r²SCAN+rVV10", "program": "our DFT code", "energy_above_hull_meV_per_atom": 50, "magnetic_order": "none"}, "notes_on_the_results": {"notes": ["The supercell has 50 atoms, and its images lie 11.2 Å apart. In that cell, at one mean-value k-point, away from Γ, VASP relaxed six starting distortions with PBEsol, in which none bound the hole, and then the likeliest of them with r²SCAN+rVV10. In r²SCAN+rVV10, at that k-point, the undistorted cell's highest filled orbital is 73% on S and 27% on Sb, counting only what lies within spheres about the atoms.", "No self-trapped hole was found. From the likeliest starting structure it spread too far to count as localised in both functionals, even when the forces that it exerts on the atoms were artificially increased. So the trapping energy is given as 0. A large polaron, wider than the cell, isn't ruled out.", "A starting distortion around a single atom was calculated for S and Sb. A lower state may have been missed, since the starting structures covered two of the three sites of S.", "The remaining notes are on the crystal's structure and ground state.", "The crystal's relaxation moved far from the starting structure.", "Started from a learned potential's guess instead, DFT relaxes the crystal into another form, with space group C2/m and 26.08 Å³ per atom, which is 12 meV per atom lower.", "The crystal lies 50 meV per atom above another structure of this formula, one from the Materials Project in space group Pnma."]}, "run_times": {"this_property": ["Our DFT code, r²SCAN single point, 2 runs (10 atoms): 7 s (36 k-points) and 14 s (144 k-points) on 4 vCPUs (AMD EPYC).", "Our DFT code, r²SCAN single point with band energies (10 atoms, 36 k-points, bands at 98 k-points): 6 s on 16 vCPUs (AMD EPYC).", "Our DFT code, r²SCAN single point with band energies, 2 runs (10 atoms, 36 k-points): 9 s (bands at 15 k-points) and 12 s (bands at 31 k-points) on 4 vCPUs (AMD EPYC).", "Our DFT code, r²SCAN DFPT Γ-point phonons, permittivity and Born charges with their ground state (10 atoms, 96 k-points, further k-points of its own for the field's response): 47 s on 16 vCPUs (AMD EPYC).", "Our DFT code, r²SCAN DFPT Γ-point phonons with their ground state (10 atoms, 405 k-points): 82 s on 16 vCPUs (AMD EPYC)."]}}